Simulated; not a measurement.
{"series": "The ions of HfCp₄₋ₙ(OH)ₙ, in the gas", "what_changes": "the number of Cp ligands that OH replaces, n", "about": "These values are gathered from the members' own records, and the series may have further members that aren't given here. A pair of members is compared in the methods that have both. The methods disagree on it if two put it in opposite orders, each by more than any stated margin, and it's otherwise too close to tell if one is within that margin. Signs are counted likewise. A percentage is null where the mean size is within the margin. Agreement between methods doesn't show that they're right.", "quantities": [{"quantity": "the vertical ionisation energy, in eV", "methods_and_checks": ["Single points in PySCF, in a triple-zeta basis with diffuse functions (quadruple zeta for CCSD(T)), on ωB97X-D3(BJ) structures, with a shared spin–orbit shift and, unless the value is vertical, zero-point energy. A member may never have been made. The check that follows covers only the members that are marked as within it. On 24 measured vertical ionisation energies of transition metals' compounds (d⁰ and d¹⁰ halides and oxides, metallocenes and two carbonyls), ωB97M-V is off by a mean of 0.22 eV (2.3%), which passes the limit of 5% that was set beforehand, as do its trends."], "members": [{"member": "HfCp2(OH)2", "ωB97M-V": 8.44, "PBE0-D3(BJ)": 8.12, "r²SCAN-D4": 7.92, "B2GP-PLYP-D3(BJ)": 8.27}, {"member": "HfCp(OH)3", "ωB97M-V": 9.06, "PBE0-D3(BJ)": 8.91, "r²SCAN-D4": 8.7, "B2GP-PLYP-D3(BJ)": 9.08}, {"member": "Hf(OH)4", "ωB97M-V": 11.08, "PBE0-D3(BJ)": 10.52, "r²SCAN-D4": 10.05, "B2GP-PLYP-D3(BJ)": 11.11, "CCSD(T)": 11.25}], "agreement": {"margin": 0.05, "all methods": {"on_each_member's_sign": {"agree": 3, "disagree": 0}, "on_each_pair's_order": {"agree": 3, "disagree": 0}}, "PBE0-D3(BJ) against ωB97M-V": {"on_each_member's_sign": {"agree": 3, "disagree": 0}, "on_each_pair's_order": {"agree": 3, "disagree": 0}, "mean_difference": -0.343, "mean_absolute_difference_as_percent_of_the_mean_size": 3.6, "mean_absolute_difference_in_changes_between_members_as_percent_of_their_mean_size": 15.5}, "r²SCAN-D4 against ωB97M-V": {"on_each_member's_sign": {"agree": 3, "disagree": 0}, "on_each_pair's_order": {"agree": 3, "disagree": 0}, "mean_difference": -0.637, "mean_absolute_difference_as_percent_of_the_mean_size": 6.7, "mean_absolute_difference_in_changes_between_members_as_percent_of_their_mean_size": 25.4}, "B2GP-PLYP-D3(BJ) against ωB97M-V": {"on_each_member's_sign": {"agree": 3, "disagree": 0}, "on_each_pair's_order": {"agree": 3, "disagree": 0}, "mean_difference": -0.04, "mean_absolute_difference_as_percent_of_the_mean_size": 0.8, "mean_absolute_difference_in_changes_between_members_as_percent_of_their_mean_size": 7.6}}}, {"quantity": "the adiabatic ionisation energy, in eV", "methods_and_checks": ["Single points in PySCF, in a triple-zeta basis with diffuse functions (quadruple zeta for CCSD(T)), on ωB97X-D3(BJ) structures, with a shared spin–orbit shift and, unless the value is vertical, zero-point energy. A member may never have been made. Each ion has the lowest form that any start reached. Other isomers weren't searched for, and may lie lower. The check that follows covers only the members that are marked as within it. On 23 measured adiabatic ionisation energies of transition metals' compounds (small oxides, carbonyls, Cp compounds and three monofluorides), ωB97M-V is off by a mean of 0.22 eV (2.9%), which passes the limit of 5% that was set beforehand, as do its trends."], "members": [{"member": "HfCp2(OH)2", "ωB97M-V": 7.78, "PBE0-D3(BJ)": 7.59, "r²SCAN-D4": 7.46, "B2GP-PLYP-D3(BJ)": 7.75}, {"member": "HfCp(OH)3", "ωB97M-V": 8.26, "PBE0-D3(BJ)": 8.19, "r²SCAN-D4": 8.07, "B2GP-PLYP-D3(BJ)": 8.29}, {"member": "Hf(OH)4", "ωB97M-V": 10.46, "PBE0-D3(BJ)": 10.22, "r²SCAN-D4": 10.09, "B2GP-PLYP-D3(BJ)": 10.53, "CCSD(T)": 10.63}], "agreement": {"margin": 0.05, "all methods": {"on_each_member's_sign": {"agree": 3, "disagree": 0}, "on_each_pair's_order": {"agree": 3, "disagree": 0}}, "PBE0-D3(BJ) against ωB97M-V": {"on_each_member's_sign": {"agree": 3, "disagree": 0}, "on_each_pair's_order": {"agree": 3, "disagree": 0}, "mean_difference": -0.167, "mean_absolute_difference_as_percent_of_the_mean_size": 1.9, "mean_absolute_difference_in_changes_between_members_as_percent_of_their_mean_size": 6.3}, "r²SCAN-D4 against ωB97M-V": {"on_each_member's_sign": {"agree": 3, "disagree": 0}, "on_each_pair's_order": {"agree": 3, "disagree": 0}, "mean_difference": -0.293, "mean_absolute_difference_as_percent_of_the_mean_size": 3.3, "mean_absolute_difference_in_changes_between_members_as_percent_of_their_mean_size": 6.7}, "B2GP-PLYP-D3(BJ) against ωB97M-V": {"on_each_member's_sign": {"agree": 3, "disagree": 0}, "on_each_pair's_order": {"agree": 3, "disagree": 0}, "mean_difference": 0.0233, "mean_absolute_difference_as_percent_of_the_mean_size": 0.5, "mean_absolute_difference_in_changes_between_members_as_percent_of_their_mean_size": 3.7}}}, {"quantity": "the adiabatic electron affinity, in eV", "methods_and_checks": ["Single points in PySCF, in a triple-zeta basis with diffuse functions (quadruple zeta for CCSD(T)), on ωB97X-D3(BJ) structures, with a shared spin–orbit shift and, unless the value is vertical, zero-point energy. A member may never have been made. Each ion has the lowest form that any start reached. Other isomers weren't searched for, and may lie lower. The check that follows covers only the members that are marked as within it. On 36 measured adiabatic electron affinities of transition metals' compounds (mostly oxides and carbonyls, with only two halides), ωB97M-V is off by a mean of 0.20 eV (9.8%), which passes the limit of 12% that was set beforehand, as do its trends."], "members": [{"member": "HfCp2(OH)2", "note": "In ωB97M-V the anion lies above the neutral and a free electron, so it's at best metastable. HfCp2(OH)2⁻ holds its electron so weakly that more diffuse functions might bind it markedly more.", "ωB97M-V": -0.52, "PBE0-D3(BJ)": -0.42, "r²SCAN-D4": -0.37, "B2GP-PLYP-D3(BJ)": -0.51}, {"member": "HfCp(OH)3", "note": "In ωB97M-V the anion lies above the neutral and a free electron, so it's at best metastable.", "ωB97M-V": -0.81, "PBE0-D3(BJ)": -0.75, "r²SCAN-D4": -0.66, "B2GP-PLYP-D3(BJ)": -0.8}, {"member": "Hf(OH)4", "note": "No form of Hf(OH)4⁻ was found that holds its electron and lies less than 1 eV above Hf(OH)4, in ωB97X-D3(BJ) and without zero-point energy."}], "agreement": {"margin": 0.05, "all methods": {"on_each_member's_sign": {"agree": 2, "disagree": 0}, "on_each_pair's_order": {"agree": 1, "disagree": 0}}, "PBE0-D3(BJ) against ωB97M-V": {"on_each_member's_sign": {"agree": 2, "disagree": 0}, "on_each_pair's_order": {"agree": 1, "disagree": 0}, "mean_difference": 0.08, "mean_absolute_difference_as_percent_of_the_mean_size": 12.0, "mean_absolute_difference_in_changes_between_members_as_percent_of_their_mean_size": 13.8}, "r²SCAN-D4 against ωB97M-V": {"on_each_member's_sign": {"agree": 2, "disagree": 0}, "on_each_pair's_order": {"agree": 1, "disagree": 0}, "mean_difference": 0.15, "mean_absolute_difference_as_percent_of_the_mean_size": 22.6, "mean_absolute_difference_in_changes_between_members_as_percent_of_their_mean_size": 0.0}, "B2GP-PLYP-D3(BJ) against ωB97M-V": {"on_each_member's_sign": {"agree": 2, "disagree": 0}, "on_each_pair's_order": {"agree": 1, "disagree": 0}, "mean_difference": 0.01, "mean_absolute_difference_as_percent_of_the_mean_size": 1.5, "mean_absolute_difference_in_changes_between_members_as_percent_of_their_mean_size": 0.0}}}, {"quantity": "the peak of the total cross section for ionisation by electrons, in Å²", "methods_and_checks": ["The binary-encounter-Bethe (BEB) model, on PySCF's Hartree–Fock orbitals with its threshold moved to DFT's ionisation energy, or on G₀W₀'s levels from ωB97X-D3(BJ). Both have core potentials beyond Ne. On 1 measured peak cross section of a transition metal's compound, BEB on Hartree–Fock's levels is off by 0.30 Å² (2.0%), but that is too few to judge."], "members": [{"member": "HfCp2(OH)2", "BEB on Hartree–Fock's levels": 28.3, "BEB on G₀W₀'s levels": 32.8}, {"member": "HfCp(OH)3", "BEB on Hartree–Fock's levels": 19.4, "BEB on G₀W₀'s levels": 22.6}, {"member": "Hf(OH)4", "BEB on Hartree–Fock's levels": 11.1, "BEB on G₀W₀'s levels": 12.8}], "agreement": {"BEB on G₀W₀'s levels against BEB on Hartree–Fock's levels": {"on_each_member's_sign": {"agree": 3, "disagree": 0}, "on_each_pair's_order": {"agree": 3, "disagree": 0}, "mean_difference": 3.13, "mean_absolute_difference_as_percent_of_the_mean_size": 16.0, "mean_absolute_difference_in_changes_between_members_as_percent_of_their_mean_size": 16.3}}}, {"quantity": "the mean static electronic polarisability, in Å³", "methods_and_checks": ["ωB97M-V without its VV10 term, in PySCF, with all electrons in x2c-TZVPPall and diffuse functions. The polarisability is the electronic part alone, from the dipole in small static fields. The check that follows covers only the members that are marked as within it. On 16 measured polarisabilities (of hydrides, halides, three metallocenes and OsO4), ωB97M-V is off by a mean of 0.31 Å³ (3.6%), which passes the limit of 6% that was set beforehand, as do its trends."], "members": [{"member": "HfCp2(OH)2", "ωB97M-V": 21.6}, {"member": "HfCp(OH)3", "ωB97M-V": 15.0}, {"member": "Hf(OH)4", "ωB97M-V": 8.18}]}]}